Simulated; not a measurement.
{"formula": "SrPd2Ag2Al", "space_group": "Cmmm", "property": "electric field gradients and quadrupole couplings", "method": {"name": "r²SCAN", "program": "our DFT code", "known_error": "In our tests on 74 crystals, 83 quadrupole couplings of various elements lay typically 10% from the measured ones, and within 25% four times in five, though small ones can be far off."}, "notes": ["The gradients are for atoms at rest. Vzz is the tensor's principal value of largest size. A coupling is the size of eQVzz/h, for the isotope's tabulated quadrupole moment Q (Stone, IAEA, INDC(NDS)-0833, 2021).", "The gradient at Pd is what is left of large parts that cancel. In our repeats of gradients over 0.3 × 10²¹ V/m² that passed our other checks, our DFT code's and VASP's sizes differed by over a quarter at 3 of 36 sites of Pd and 12 of 55 of Pt."], "caution": "Some of these results are doubtful; see the notes after them.", "structure": {"cell": {"a": 5.744, "b": 9.009, "c": 4.509}, "sites": [["Sr", "2a", 0, 0, 0], ["Pd", "4f", 0.25, 0.25, 0.5], ["Ag", "4i", 0, 0.3413, 0], ["Al", "2c", 0.5, 0, 0.5]], "relaxed_in": "r²SCAN", "starting_structure": "a calculated one from the Open Quantum Materials Database"}, "values": {"sites": {"Sr": {"Vzz_1e21_V_per_m2": 3.19, "asymmetry": 0.42, "isotope": "87Sr", "quadrupole_coupling_size_MHz": 23.5, "highest_NQR_line_MHz": 3.86}, "Pd": {"Vzz_1e21_V_per_m2": 8.12, "asymmetry": 0.74, "isotope": "105Pd", "quadrupole_coupling_size_MHz": 130, "highest_NQR_line_MHz": 35.8}, "Ag": {"Vzz_1e21_V_per_m2": -11.0, "asymmetry": 0.05}, "Al": {"Vzz_1e21_V_per_m2": -2.28, "asymmetry": 0.95, "Vzz_axis": "along b", "isotope": "27Al", "quadrupole_coupling_size_MHz": 8.08, "highest_NQR_line_MHz": 2.15}}}, "ground_state": {"method": "r²SCAN", "program": "our DFT code", "energy_above_hull_meV_per_atom": 84, "magnetic_order": "none"}, "notes_on_the_results": {"notes": ["By Löwdin's projections, Al's p orbital along the axis of Vzz holds 0.90 electrons, and the two across it 0.78 each on average. These counts move charge from anions to cations, so they compare only between sites with like neighbours, and to about 0.03 electron. In our tests an imbalance of under 0.2 electron followed the gradient poorly.", "At Sr, Pd and Ag, a coarser mesh of k-points may change the gradient by up to a quarter, or by 0.04 × 10²¹ V/m² where it is small.", "Where the asymmetry is near 1, Vzz's sign and axis say little."]}, "run_times": {"this_property": ["Our DFT code, r²SCAN single point with electric field gradients, 2 runs (6 atoms): 17 s (1,728 k-points) and 24 s (3,240 k-points) on 16 vCPUs (Intel Xeon).", "Our DFT code, r²SCAN single point (6 atoms, 756 k-points): 33 s on 4 vCPUs (Intel Xeon).", "Together these used 13 vCPU-minutes."]}}